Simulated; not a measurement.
{"formula": "Na2B4O7", "space_group": "P-1", "property": "formation and cohesive energy", "units": {"formation energy": "eV per atom", "cohesive energy": "eV per atom"}, "notes": ["The measured volume is a single paper's, mostly at room temperature, and other papers' can differ from it by 1 or 2%.", "These energies are for 0 K, without zero-point motion, and without spin–orbit coupling unless their method names it.", "The starting structure is a measured one from the Crystallography Open Database, with 52 atoms in the primitive cell.", "A method without structure_from relaxed the crystal itself. Its time sums all of its runs on this crystal, with any search of magnetic orders. A method with structure_from starts from that ground state, whose runs its time leaves out, and so does one with relaxed_again_from, which then relaxes the crystal by its own method. Runs on elements and free atoms, which many crystals share, are mostly left out too. Machines differ, so like runs' times can differ severalfold. K-points are counted before symmetry."], "calculated": {"learned potentials": [{"method": "MACE-MPA-0 (a learned potential that was trained on PBE), at its own relaxed structure and not DFT's", "program": "UPET 0.3.1; MACE 0.3.16; ASE 3.30", "values": {"formation energy": -2.33}, "vCPU_hours": 3.3, "longest_run": "The learned potentials MACE-MPA-0, PET-MAD, PET-OMat and PET-OMATPES, relaxation in each (92 atoms): 7.0 min on 4 vCPUs (AMD EPYC)", "time_is_shared_with": ["PET-MAD", "PET-OMATPES", "PET-OMat"]}, {"method": "PET-MAD (a learned potential that was trained on r²SCAN), at its own relaxed structure and not DFT's", "program": "UPET 0.3.1; MACE 0.3.16; ASE 3.30", "values": {"formation energy": -2.538}, "vCPU_hours": 3.3, "longest_run": "The learned potentials MACE-MPA-0, PET-MAD, PET-OMat and PET-OMATPES, relaxation in each (92 atoms): 7.0 min on 4 vCPUs (AMD EPYC)", "time_is_shared_with": ["PET-OMATPES", "PET-OMat", "MACE-MPA-0"]}, {"method": "PET-OMat (a learned potential that was trained on PBE), at its own relaxed structure and not DFT's", "program": "UPET 0.3.1; MACE 0.3.16; ASE 3.30", "values": {"formation energy": -2.365}, "vCPU_hours": 3.3, "longest_run": "The learned potentials MACE-MPA-0, PET-MAD, PET-OMat and PET-OMATPES, relaxation in each (92 atoms): 7.0 min on 4 vCPUs (AMD EPYC)", "time_is_shared_with": ["PET-MAD", "PET-OMATPES", "MACE-MPA-0"]}, {"method": "PET-OMATPES (a learned potential that was trained on r²SCAN), at its own relaxed structure and not DFT's", "program": "UPET 0.3.1; MACE 0.3.16; ASE 3.30", "values": {"formation energy": -2.515}, "vCPU_hours": 3.3, "longest_run": "The learned potentials MACE-MPA-0, PET-MAD, PET-OMat and PET-OMATPES, relaxation in each (92 atoms): 7.0 min on 4 vCPUs (AMD EPYC)", "time_is_shared_with": ["PET-MAD", "PET-OMat", "MACE-MPA-0"]}], "the local density approximation": [{"method": "LDA", "program": "our DFT code", "notes": ["Its PAW files were made for PBE, and in tests two programs' LDA formation energies typically differed by 0.01 eV per atom, and by 0.02 in oxides."], "values": {"formation energy": -2.628}, "volume_above_measured_percent": -5.2, "vCPU_hours": 0.64, "longest_run": "Our DFT code, LDA relaxation (52 atoms, 18 k-points, 8 steps): 50 s on 16 vCPUs (AMD EPYC)"}], "GGAs": [{"method": "BLYP", "program": "our DFT code", "values": {"formation energy": -2.48}, "volume_above_measured_percent": 7.6, "vCPU_hours": 0.5, "longest_run": "Our DFT code, BLYP relaxation (52 atoms, 18 k-points, 8 steps): 52 s on 16 vCPUs (Intel Xeon)"}, {"method": "PBE", "program": "VASP 6.6.1", "values": {"formation energy": -2.358}, "volume_above_measured_percent": 4.6}, {"method": "PBE", "program": "our DFT code", "values": {"formation energy": -2.358}, "volume_above_measured_percent": 4.7, "vCPU_hours": 0.43, "longest_run": "Our DFT code, PBE single point (52 atoms, 18 k-points, spin-polarised): 38 s on 16 vCPUs (AMD EPYC)"}, {"method": "PBEsol", "program": "our DFT code", "values": {"formation energy": -2.411}, "volume_above_measured_percent": 0.9, "vCPU_hours": 0.44, "longest_run": "Our DFT code, PBEsol single point (52 atoms, 72 k-points): 53 s on 16 vCPUs (Intel Xeon)"}, {"method": "PBEsol", "program": "VASP 6.6.1", "values": {"formation energy": -2.411}, "volume_above_measured_percent": 1.1}, {"method": "revPBE", "program": "our DFT code", "values": {"formation energy": -2.252}, "volume_above_measured_percent": 9.4, "vCPU_hours": 0.6, "longest_run": "Our DFT code, revPBE single point (52 atoms, 72 k-points): 53 s on 16 vCPUs (Intel Xeon)"}, {"method": "RPBE", "program": "our DFT code", "values": {"formation energy": -2.246}, "volume_above_measured_percent": 9.8, "vCPU_hours": 0.36, "longest_run": "Our DFT code, RPBE single point (52 atoms, 18 k-points, spin-polarised): 21 s on 16 vCPUs (AMD EPYC)"}], "GGAs with dispersion forces": [{"method": "BEEF-vdW", "program": "VASP 6.6.1", "values": {"formation energy": -2.354}, "volume_above_measured_percent": 3.5}, {"method": "optB86b-vdW", "program": "VASP 6.6.1", "values": {"formation energy": -2.462}, "volume_above_measured_percent": -0.8}, {"method": "optB88-vdW", "program": "VASP 6.6.1", "values": {"formation energy": -2.537}, "volume_above_measured_percent": -0.8}, {"method": "PBE+D3", "program": "our DFT code", "values": {"formation energy": -2.38}, "volume_above_measured_percent": 0.0, "vCPU_hours": 0.36, "longest_run": "Our DFT code, PBE+D3 single point (52 atoms, 72 k-points): 28 s on 16 vCPUs (Intel Xeon)"}, {"method": "rev-vdW-DF2", "program": "VASP 6.6.1", "values": {"formation energy": -2.457}, "volume_above_measured_percent": -0.2}, {"method": "revPBE+D3", "program": "our DFT code", "values": {"formation energy": -2.295}, "volume_above_measured_percent": 0.4, "vCPU_hours": 0.51, "longest_run": "Our DFT code, revPBE+D3 single point with band energies (52 atoms, 18 k-points, bands at 72 k-points): 66 s on 16 vCPUs (AMD EPYC)"}, {"method": "rVV10", "program": "VASP 6.6.1", "values": {"formation energy": -2.459}, "volume_above_measured_percent": 0.0}, {"method": "vdW-DF-cx", "program": "VASP 6.6.1", "values": {"formation energy": -2.415}, "volume_above_measured_percent": 0.5}, {"method": "vdW-DF2", "program": "VASP 6.6.1", "values": {"formation energy": -2.562}, "volume_above_measured_percent": 3.1}, {"method": "vdW-DF3-opt2", "program": "VASP 6.6.1", "values": {"formation energy": -2.481}, "volume_above_measured_percent": -1.1}, {"method": "BEEF-vdW, with its ensemble's spread", "program": "VASP 6.6.1", "relaxed_again_from": "r²SCAN", "uncertainty_of_the_calculation": {"formation energy": 0.21}, "values": {"formation energy": -2.354}}], "meta-GGAs": [{"method": "LAK", "program": "VASP 6.6.1", "values": {"formation energy": -2.505}, "volume_above_measured_percent": -2.2}, {"method": "MS2", "program": "VASP 6.6.1", "values": {"formation energy": -2.402}, "volume_above_measured_percent": -0.7}, {"method": "revTPSS", "program": "VASP 6.6.1", "notes": ["In our tests this functional took one or more elements, which it isn't run on, to energies that seem too low by over 0.1 eV per atom. A compound could do the same."], "values": {"formation energy": -2.351}, "volume_above_measured_percent": 3.0}, {"method": "r²SCAN", "program": "our DFT code", "values": {"formation energy": -2.526, "cohesive energy": 6.13}, "volume_above_measured_percent": -1.0, "vCPU_hours": 0.52, "longest_run": "Our DFT code, r²SCAN single point with band energies (52 atoms, 18 k-points, bands at 37 k-points): 46 s on 16 vCPUs (Intel Xeon)"}, {"method": "r²SCAN", "program": "VASP 6.6.1", "values": {"formation energy": -2.524, "cohesive energy": 6.1}, "volume_above_measured_percent": -1.4}, {"method": "r²SCAN", "program": "ABINIT 10.8.3", "notes": ["With this program's PAW files, the formation energies of some oxides, nitrides and fluorides lay 0.04 to 0.07 eV per atom from another program's in tests."], "values": {"formation energy": -2.515}, "volume_above_measured_percent": -0.5}, {"method": "r²SCAN+D3", "program": "our DFT code", "values": {"formation energy": -2.54}, "volume_above_measured_percent": -3.0, "vCPU_hours": 0.31, "longest_run": "Our DFT code, r²SCAN+D3 single point with band energies (52 atoms, 18 k-points, bands at 88 k-points): 18 s on 16 vCPUs (AMD EPYC)"}, {"method": "r²SCAN+D4", "program": "our DFT code", "values": {"formation energy": -2.539}, "volume_above_measured_percent": -2.5, "vCPU_hours": 0.67, "longest_run": "Our DFT code, r²SCAN+D4 relaxation (52 atoms, 18 k-points, 7 steps): 57 s on 16 vCPUs (AMD EPYC)"}, {"method": "r²SCAN+rVV10", "program": "our DFT code", "values": {"formation energy": -2.548, "cohesive energy": 6.2}, "volume_above_measured_percent": -3.3, "vCPU_hours": 0.54, "longest_run": "Our DFT code, r²SCAN+rVV10 single point with band energies (52 atoms, 18 k-points, bands at 29 k-points): 46 s on 16 vCPUs (AMD EPYC)"}, {"method": "SCAN", "program": "VASP 6.6.1", "values": {"formation energy": -2.554}, "volume_above_measured_percent": -2.4}], "hybrid functionals": [{"method": "B3LYP", "program": "our DFT code", "values": {"formation energy": -2.588}, "volume_above_measured_percent": 3.7, "vCPU_hours": 1.4, "longest_run": "Our DFT code, B3LYP relaxation (52 atoms, 6 k-points, 8 steps): 93 s on 16 vCPUs (Intel Xeon)"}, {"method": "HSE06", "program": "our DFT code", "values": {"formation energy": -2.456}, "volume_above_measured_percent": 1.4, "vCPU_hours": 0.8, "longest_run": "Our DFT code, HSE06 relaxation (52 atoms, 6 k-points, 8 steps): 49 s on 16 vCPUs (AMD EPYC)"}, {"method": "HSE06", "program": "VASP 6.6.1", "values": {"formation energy": -2.457}, "volume_above_measured_percent": 1.4}, {"method": "HSE06+D3", "program": "our DFT code", "values": {"formation energy": -2.477}, "volume_above_measured_percent": -3.2, "vCPU_hours": 1.2, "longest_run": "Our DFT code, HSE06 single point with band energies (52 atoms, 12 k-points, bands at 1 k-point): 1.7 min on 16 vCPUs (AMD EPYC)"}, {"method": "HSEsol", "program": "our DFT code", "values": {"formation energy": -2.51}, "volume_above_measured_percent": -1.4, "vCPU_hours": 7.8, "longest_run": "Our DFT code, HSEsol relaxation (52 atoms, 6 k-points, 9 steps): 22 min on 16 vCPUs (AMD EPYC)"}, {"method": "PBE0", "program": "our DFT code", "values": {"formation energy": -2.458}, "volume_above_measured_percent": 1.3, "vCPU_hours": 1.2, "longest_run": "Our DFT code, PBE0 relaxation (52 atoms, 6 k-points, 9 steps): 67 s on 16 vCPUs (AMD EPYC)"}, {"method": "r²SCAN0", "program": "our DFT code", "values": {"formation energy": -2.574}, "volume_above_measured_percent": -2.3, "vCPU_hours": 1.2, "longest_run": "Our DFT code, r²SCAN0 single point with band energies (52 atoms, 12 k-points, bands at 1 k-point): 1.8 min on 16 vCPUs (Intel Xeon)"}, {"method": "r²SCANh", "program": "our DFT code", "values": {"formation energy": -2.546}, "volume_above_measured_percent": -1.5, "vCPU_hours": 2.4, "longest_run": "Our DFT code, r²SCANh relaxation (52 atoms, 6 k-points, 8 steps): 3.3 min on 16 vCPUs (AMD EPYC)"}], "quantum Monte Carlo and coupled clusters": [{"method": "diffusion Monte Carlo", "program": "QMCPACK 4.4.0; Quantum ESPRESSO 7.5", "structure_from": "r²SCAN", "uncertainty_of_the_calculation": {"cohesive energy": 0.07}, "values": {"cohesive energy": 6.09}}]}, "without_a_value": [{"methods": ["AM05 in VASP"], "why": "It ran, and gave no value of this that we count. Its report says: Elemental O couldn't be calculated in AM05, so there is no formation energy."}, {"methods": ["r²SCAN-L in VASP"], "why": "Our set-up doesn't run it."}, {"methods": ["OFR2 in VASP"], "why": "Our set-up doesn't run it."}, {"methods": ["AFQMC on cohesion, on r²SCAN in our DFT code"], "why": "Our set-up doesn't run it: Its cell has over 96 electrons to be walked, which is too many for the memory that a run is given here, in the larger basis that a cohesive energy needs."}, {"methods": ["the RPA on formation and cohesion, on r²SCAN in our DFT code"], "why": "It gave no result. The calculation failed on Na₂B₄O₇ in P-1. On the k-mesh that its cell needs, one of the RPA's runs could outlast the 20 hours on 32 vCPUs that a run is given here."}]}